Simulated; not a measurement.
{"fragment": "CH2CHCHC", "formula": "C4H4", "face": "ZrSi₂(021)", "about": "Part of a network of reactions for the thermal atomic layer deposition of ZrSi2 on itself. The slab was cut from the crystal at rev-vdW-DF2's lattice (a = 3.698, b = 14.789, c = 3.674 Å), and is 8.9 Å thick, with its lowest 56% of atoms held and Si outermost. In rev-vdW-DF2 it had the lowest surface energy, by only 2.8%, of 36 endings of 9 low-index faces that aren't polar, each in its smallest cell, at chemical potentials midway between those of the film's equilibria with its two neighbouring solids. In rev-vdW-DF2's tests of this slab with Cl, CO and an adatom, a finer k-mesh than the energies' moved an energy of adsorption by up to 0.02 eV (1.3%), a wider cell (where the site was the same) by 0.03 eV (2.3%), and more held layers by 0.10 eV (7.1%), where the percentages are of those energies' mean size. By rev-vdW-DF2's static energies this ending would take up more Si even at the film's Si-poor limit, so a lone fragment here binds to a face that would probably be partly covered.", "method": "Plane-wave PAW DFT. rev-vdW-DF2 made the structures and vibrations, from starts that learned potentials proposed, and r²SCAN+rVV10, optB88-vdW and RPBE are single points on those structures. optB88-vdW is close kin to rev-vdW-DF2, so their agreement shows little, and RPBE has no dispersion, so it binds large fragments too weakly. A star marks what is adsorbed. Each fragment is alone in its cell on a clean face, where a film that grows is crowded and rough. Energies are electronic, with no zero-point energy unless they say so. The slab is Zr18Si36, with its lowest 30 atoms held, in a cell of 0.92 nm² by 25 Å, with a dipole correction. Its k-mesh is 2×2 shifted for structures and 3×3 for energies, which are extrapolated from a Gaussian smearing of 0.2 eV. Each energy had a search for lower electronic states. rev-vdW-DF2's also tested for a magnet, and the other methods have spin only where it found one. Free molecules and solids were relaxed in rev-vdW-DF2 too, in cells and meshes of their own, and each method has one cutoff for them and the slab. Atoms count as bonded within 1.22 times the sum of their covalent radii plus 0.1 Å, and hollows of different stacking aren't told apart. Wavenumbers are with the slab held still, so by the reduced mass the stretch of a bond to one of its atoms is too low, by up to about half where that atom is much the lighter.", "search": "The learned potential PET-MAD relaxed 112 starts, which were made by docking it at random sites. It then tried 64 changes to the lowest. Another learned potential relaxed 144 more starts. DFT relaxed 4 of the proposed structures.", "known_errors": ["Against 9 binding energies of H, O and small molecules on Ru, Rh and Ir, derived from measurements, the mean absolute error was 0.33 eV (29% of the mean size) in rev-vdW-DF2, 0.49 (43%) in r²SCAN+rVV10, 0.33 (29%) in optB88-vdW and 0.29 (25%) in RPBE. In rev-vdW-DF2, all of them were too strong. RPBE's error is mostly that of NH₃ and two alkanes, which it binds too weakly or not at all. In rev-vdW-DF2, 7 differences between them of over 0.2 eV (0.61 on average) were 25% off, and 100% had the right sign. So rev-vdW-DF2 missed our pass mark (0.2 eV and 25%, with differences under 50% off and 85% right in sign). Trends between faces are barely tested. No measured case had a halogen, a precursor or a large ligand, or was on Mo or a compound.", "A random 75 early fragments were searched again, about three times as hard and from another seed. In rev-vdW-DF2 that found a state over 0.1 eV lower (3% of a mean formation energy) in 6 of them, by at most 0.8 eV. The larger ones among them had had about 50 to 65 starts on PET-MAD, where later ones have 112."], "first_starts_that_became_something_else_on_PET-MAD": {"cyclo[CCH(CH2)CH]*": 4, "[CH]1[C]2[CH2][CH]12*": 1}, "formation_energy_eV": {"reaction": "4 CH4(g) → CH2CHCHC* + 6 H2(g)", "rev-vdW-DF2": 3.75, "r²SCAN+rVV10": 4.17, "optB88-vdW": 3.75, "RPBE": 5.01, "range": "1.26 eV, 30% of their mean size (0.42 eV without RPBE)", "signs": "agree"}, "in_rev-vdW-DF2": {"bonded": "C to 2 Si and 2 Zr; C to 1 Si and 1 Zr", "bonds_to_the_slab_Å": {"C1–Si(s)": [1.89, 1.95], "C1–Zr(s)": [2.54, 2.54], "C6–Si(s)": [1.94], "C6–Zr(s)": [2.85]}, "own_bonds_Å": {"C1–C2": 1.48, "C2–H3": 1.09, "C2–C4": 1.35, "C4–H5": 1.09, "C4–C6": 1.5, "C6–H7": 1.11, "C6–H8": 1.11}, "bader_charge_e": -2.33, "bader_charges_e": {"C1": -1.69, "C2": -0.02, "H3": 0.03, "C4": -0.02, "H5": 0.04, "C6": -0.71, "H7": 0.02, "H8": 0.02}, "work_function_eV": {"clean": 4.95, "with_it": 4.39}, "d_band_centre_of_the_bonded_atoms_when_clean_eV": 1.29, "largest_move_of_a_slab_atom_Å": 0.21, "wavenumbers_cm-1": "64 103 181 254 319 408 462 622 651 716 787 902 939 1016 1091 1101 1176 1316 1353 1560 2823 2855 3038 3077", "poses_and_their_eV_above_it_on_the_structures_mesh": [["C to 2 Si and 2 Zr; C to 1 Si and 1 Zr", 0.0], ["C to 1 Si and 2 Zr; C to 1 Zr; C to 1 Si (×2)", 0.06], ["C to 1 Si and 2 Zr; C to 1 Si and 1 Zr; H to 1 Zr", 0.17], ["C to 1 Si and 2 Zr; C to 1 Zr (×2); C to 1 Si", 0.21]], "structure_Å": "C1 0.00 0.00 0.37; C2 -0.32 0.22 1.80; H3 0.34 -0.22 2.56; C4 -1.40 0.94 2.17; H5 -1.65 1.11 3.22; C6 -2.28 1.52 1.10; H7 -2.32 2.63 1.21; H8 -3.31 1.13 1.21; Zr(s) 1.22 1.47 -1.29; Zr(s) -0.90 -1.69 -1.29; Si(s) -1.43 0.95 -0.54; Si(s) 1.54 -1.04 0.03; Zr(s) -3.79 2.54 -1.10"}, "run_times": ["a search for a fragment's poses with the learned potential PET-MAD (62 atoms): 259 s on 16 vCPUs (AMD EPYC).", "relaxations with a learned potential, and not DFT (62 atoms): 31 s on one shared H100.", "rev-vdW-DF2 relaxation of a slab, 5 runs (54 to 62 atoms): 18 to 79 s each on 16 vCPUs (AMD EPYC, Intel Xeon).", "rev-vdW-DF2 single point on a slab, with a search for lower electronic states, 4 runs (54 to 62 atoms): 11 to 440 s each on 16 vCPUs (AMD EPYC, Intel Xeon).", "r²SCAN+rVV10 single point on a slab, with a search for lower electronic states, 2 runs (54 to 62 atoms): 105 to 121 s each on 16 vCPUs (Intel Xeon).", "optB88-vdW single point on a slab, with a search for lower electronic states, 2 runs (54 to 62 atoms): 44 to 50 s each on 16 vCPUs (Intel Xeon).", "RPBE single point on a slab, with a search for lower electronic states, 2 runs (54 to 62 atoms): 16 to 21 s each on 16 vCPUs (AMD EPYC).", "rev-vdW-DF2 force constants of an adsorbate by finite differences in the DFT code, 2 runs (62 atoms): 267 to 385 s each on 16 vCPUs (AMD EPYC)."]}